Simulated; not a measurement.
{"formula": "LiMn(PO4)2", "space_group": "P-1", "property": "refractive index and optical absorption", "method": {"name": "r²SCAN+U by independent particles, moved to HSE06's gap, without excitons, local fields, phonons or spin–orbit coupling", "program": "dft", "known_error": "We have no test on magnets, and in our tests on 54 other crystals with direct gaps over 1.2 eV, it missed the refractive index measured below the gap by 3% on average."}, "notes": ["In a magnet one shift for all transitions is crude, and those within an ion's own shell, which colour many such crystals, are missing.", "The onsets share the error of HSE06's gap. In our tests on 44 magnetic insulators of 3d metals, HSE06 missed the measured gap, mostly an edge of absorption, by 0.7 eV on average, and was usually too wide.", "The remaining notes are on the crystal's structure and ground state.", "In our tests on oxides, the gap in r²SCAN with a U missed measured ones by 0.5 eV on average, and was about as often too wide as too narrow.", "r²SCAN+U can choose the wrong magnetic order, or give one to a crystal that really has none."], "caution": "The crystal's structure or ground state is in some doubt; see the notes after the results.", "values": {"refractive_index_at_long_wavelengths": 2.16, "electronic_permittivity": 4.65, "refractive_index_at_589_nm": 2.56, "refractive_index_at_589_nm_by_polarisation": {"at 36° from c": 2.05, "at 21° from b": 2.14, "at 45° from a": 3.3}, "birefringence_at_long_wavelengths": 0.571, "birefringence_at_589_nm": 1.251, "abbe_number": null, "onset_of_direct_absorption_at_1_per_μm_eV": 2.32, "onset_above_band_gap_eV": 0.11, "onset_of_direct_absorption_at_10_per_μm_eV": 2.43, "direct_absorption_at_589_nm_per_μm": 0, "efficiency_of_an_ideal_solar_cell_0.5_μm_thick_by_direct_absorption_percent": 15.1}, "structure": {"cell": {"a": 4.656, "b": 4.719, "c": 6.213, "alpha": 90.24, "beta": 93.4, "gamma": 113.7}, "sites": [["Li", "1a", 0, 0, 0], ["Mn", "1b", 0, 0, 0.5], ["P", "2i", 0.3346, 0.6313, 0.2653], ["O", "2i", 0.2202, 0.2761, 0.2843], ["O", "2i", 0.2248, 0.7618, 0.4533], ["O", "2i", 0.2259, 0.7039, 0.0413], ["O", "2i", 0.3011, 0.223, 0.7271]], "relaxed_in": "r²SCAN+U (U = 1.7 eV on Mn)", "starting_structure": "a calculated one from the Alexandria database"}, "ground_state": {"method": "r²SCAN+U", "program": "dft", "energy_above_hull_meV_per_atom": 94, "magnetic_order": "antiferromagnetic"}, "notes_on_the_results": {"notes": ["Every transition is moved up by 1.13 eV, which makes the least direct gap 2.31 eV, as in HSE06. The band gap in HSE06 is 2.20 eV, and without phonons nothing is absorbed between the two.", "The transition across r²SCAN+U's least direct gap is weak: its Kane energy 2|p|²/m is 0.04 eV, as a mean over polarisations. No transition at that point up to 3.0 eV higher has a mean Kane energy of 1 eV.", "Some polarisation reaches 1 per μm at 2.31 eV, and at 2.42 eV all of them do, a spread of 0.10 eV. The first polarisation lies at 46° from a and the last at 43° from c, 74° apart.", "Up to 9 eV, the mean ε₂, smoothed by 0.1 eV, has peaks of 7.1 at 2.6 eV, 3.9 at 4.5 eV, 3.9 at 5.1 eV and 1.8 at 7.0 eV.", "The mean index rises by 0.5388 from 656 to 486 nm, for an Abbe number of 2.9, which doesn't count, since the crystal absorbs at or near those wavelengths.", "Sunlight (AM1.5G) offers 10.6 mA/cm² above the band gap of 2.20 eV, of which a film 500 nm thick on a mirror, with no reflection at its front, absorbs 8.6 by direct transitions. With only the radiative loss of a perfect absorber with that gap, a film's efficiency would be 15.1%.", "The remaining notes are on the crystal's structure and ground state.", "The crystal's relaxation began in space group C2/m with 12 atoms in the primitive cell, and didn't keep that symmetry.", "Against the structure on which the magnetic orders were first compared, the lowest one's relaxation strains the crystal by up to 3.3% and shifts atoms by up to 0.18 Å."]}, "run_times": {"this_property": ["HSE06 single point with band energies (24 atoms, 40 k-points, bands at 7 k-points, spin-polarised): 90 s on 16 vCPUs (Intel Xeon).", "r²SCAN+U single point with independent-particle optics (24 atoms, 160 k-points, 80-point k-mesh for the optics, 146 bands, k·p interpolation between the k-points, spin-polarised): 88 s on 16 vCPUs (Intel Xeon).", "r²SCAN+U single point with independent-particle optics (24 atoms, 160 k-points, 1 k-point for the optics, 40 empty bands, spin-polarised): 43 s on 16 vCPUs (Intel Xeon).", "Together these used 59 vCPU-minutes."]}}